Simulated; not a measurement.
{"title": "A matched pair for the selective deposition of Mo: MoF₆, with no inhibitor, on Mo(110) and on Ta₂O₅", "precursor": "MoF₆ [molybdenum hexafluoride]", "co-reactant": "H₂ [hydrogen]", "series": ["Selective deposition: each precursor, with no inhibitor, on two surfaces. The first is bare Mo(110), and the second is amorphous Ta₂O₅ with 4.7 OH per nm²", "Selective deposition: MoF₆ [molybdenum hexafluoride], with no inhibitor, on two surfaces. The first is bare Mo(110), and the second is each member in turn"], "method": "Plane-wave PAW DFT, on periodic slabs. Learned potentials quenched any glass and proposed the poses and paths, and r²SCAN+rVV10 refined the lowest, so it gives the structures, bond lengths and charges. The other functionals' energies are single points on those structures, with hybrids only where the slab has a gap. A lower pose or path may exist, and only a few sorts of first reaction were searched.", "known_errors": "Such calculations failed our test of whether they predict a measured selectivity. A kinetic rule, which we fixed beforehand, turned their energies into a call of growth on one surface, on the other, or with no selectivity. It was right for 22 of 50 published cases (44%), where always saying “no selectivity” is right for 25. Of the 25 selective cases it got 6 and had 3 backwards, and it called 9 of the other 25 selective. Where all the functionals agreed it was right for 19 of 38. On 24 further cases it got 11, as does that same guess. This tests the slabs, the energies and that rule together, and says nothing of any one energy's accuracy. The simpler comparisons of rates that are given here weren't tested themselves, and neither they nor the methods' agreement should be read as a forecast of whether or where a film grows. Each surface is one small, ideal patch, which is taken to stay as it is. A rate is that of the most reactive site that was found, however scarce, so a face with few such sites can seem as reactive as one with many. Steps, grain boundaries, dirt, later reactions, the precursor's decomposition in the gas and the growth of nuclei are left out, so a ratio of first steps' rates isn't a film's selectivity. This method's transition states missed our check against measurements: r²SCAN+rVV10 put 18 of 19, mostly of small molecules on silicon and metals, lower against the gas than experiments do, and was off by 0.38 eV on average (76% of their mean size, or 3.7 decades in a rate at 250 °C), and rev-vdW-DF2 by 0.30 eV (59%). A second check judged r²SCAN+rVV10's mean errors by pass marks that we fixed beforehand. Its measurements are mostly of small molecules, and its desorptions mostly of weakly bound ones, near 200 K. The 55 free-energy barriers to desorption from metals were 22% off, mostly too high, which passes, but is no better than guessing one value for all (rev-vdW-DF2 was 30% off, mostly too low, and misses). Without Au and Ag r²SCAN+rVV10's error is 32%, which would miss. The 31 on bare oxides and graphite were 18% off, which passes (rev-vdW-DF2 was 29% off, and misses). The 20 prefactors of desorption were 1.5 decades off, mostly too high, which only just passes, but is no better than guessing one value for all. The 16 free-energy barriers to a first reaction on metals were 26% off, mostly too low, which misses (rev-vdW-DF2 was 26% off, mostly too low, and misses). The 14 free-energy barriers to a layer's decomposition on metals were 51% off, mostly too high, which misses, and is no better than guessing one value for all (rev-vdW-DF2 was 50% off, and misses). The worst was four times too high, in a perfect layer that left its fragments no free site, and 3 more layers gave no value. The 10 chances that a precursor reacts at a collision were 4.2 decades off, too high in 8, which misses, and is no better than guessing one value for all (rev-vdW-DF2 was 4.0 decades off, too high in 8, and misses). About half of those references are our estimates from the dose that saturates a face, whereas the calculation is for its best site. The 12 chances that H₂ or CH₄ reacts at a collision with a metal were 1.6 decades off, too high in 12, which passes (rev-vdW-DF2 was 1.0 decades off, too high in 10, and passes). The 43 full layers' densities were 27% off, which misses. On metals the outcome was right for 42 of 43 molecules that react on heating, and 18 of 27 that leave whole, which misses. Another 5 of its slowest cases hadn't ended. No rate was checked for a precursor of Mo, Ru or Hf, on a native oxide, or for any precursor on a layer. The Ta₂O₅ slab isn't in its lowest form. The values here count from the slab as it was prepared, unless they say otherwise.", "definitions": "Energies are electronic ones, in eV, with no zero-point term. A binding energy, a top and a reaction energy count from the surface and the molecule apart, and are negative where they lie lower. A reaction's top is its highest saddle, or what stands in for one, and its products may lie higher still. Its barrier is that top above the whole molecule's bound state, as it's given. No barrier was searched between that state and the gas or a path's start, so the desorption barrier is taken as the binding's size. A reaction's values are those of the site where its path was followed, and its product may lie lower at another. A table of the fastest reaction's rates takes each method's own fastest at each temperature. Where an earlier saddle is given, though, it does lie between the gas and the bound state, and the top is the highest after it. A star marks what is bound to the surface, and ·H a molecule or ligand that has taken up a hydrogen.", "rates": {"about": "Rates are by transition-state theory, from each named method's energies on r²SCAN+rVV10's structures, with a value for each temperature. The spread is the range of the methods' logarithms. rev-vdW-DF2 and optB88-vdW are close kin, so their agreement shows little. Gases are ideal, with their translation, rigid rotation, symmetry number and spin. Calculated vibrations are r²SCAN+rVV10's harmonic ones, of the whole molecule and of the surface's light atoms that it engages. A small imaginary one counts as real, and any under 50 cm⁻¹ is raised to that. Estimated vibrations come from a rule of ours, which turns a gas's rigid motions into soft vibrations and is fitted to calculated ones, so their prefactors are only typical ones. On 919 calculated states, most of them outside that fit, it misses the free energy's thermal part by 12% on average (about 13-fold in a rate at 280 °C), and by far more with bulky ligands, so it's shifted to match a like calculated state where there is one. Every site is taken to cover 0.2 nm², to match the calculated one, to ignore its neighbours and to trap each molecule that strikes it while it's empty. Desorption follows from that by detailed balance. Where an earlier saddle lies between the gas and the bound molecule, desorption has to cross that too. “At once” marks a constant over kT/h, about 10¹³ s⁻¹, where this theory fails and no spread is given. A reaction's rate is how fast an unreacted site is converted for good, if that were its only reaction. A product can fall back until its by-product leaves, or until a further step uses it up, which is assumed to take a second. Only the time that a site spends unreacted is counted, so a rate can exceed that step's. A reaction with no barrier, whose product lies below the bound molecule, is taken straight from the gas, with no wait as that molecule, so its rate is an upper limit. An H atom that splits off an arriving molecule on a metal is assumed not to return. The rate includes the wait for a molecule, so it can't exceed the collisions, and methods that all reach that limit may still differ on the barrier. Tunnelling, other conformers and a weakly bound molecule's free gliding are left out, so the spread isn't the whole error. These are single steps on an ideal face, and not rates of growth.", "celsius": [250, 400, 550], "pressures_Pa": {"precursor": 10, "co-reactant": 100}}, "surfaces": {"Mo(110)": {"is": "bare Mo(110)", "work_function_eV": {"r²SCAN+rVV10": 4.74}}, "Ta₂O₅": {"is": "amorphous Ta₂O₅ with 4.7 OH per nm²", "note": "This is one patch of 1.3 nm² of one glass, whose sites differ from each other and from other patches'.", "slab's_band_edges_from_the_vacuum_eV": {"r²SCAN+rVV10": {"highest_filled": -6.63, "lowest_empty": -2.87}, "HSE06-D3(BJ)": {"highest_filled": -7.41, "lowest_empty": -2.54}}}}, "precursor_on_the_clean_surfaces": {"Mo(110)": {"cell": "1.12 nm², 64 atoms before the gas, 3×3 k-points and 570 eV", "whole_molecule": {"held_by": "4 bonds between its F and the face's Mo and 2 bonds between its Mo and the face's Mo", "shortest_distances_Å": {"its F to the face's Mo": 2.07, "its Mo to the face's Mo": 3.21}, "its_most_stretched_bond": "Mo–F, by 13%", "bader_charge_of_the_bound_molecule_e": -1.64, "binding_energy_eV": {"r²SCAN+rVV10": -3.39, "rev-vdW-DF2": -2.59, "optB88-vdW": -2.79, "spread": "0.80 eV (24%)"}, "vibrations": "calculated"}, "fastest_reaction_by_r²SCAN+rVV10_at_400_C": {"equation": "MoF₆ → MoF₄* + F* + F*", "doubts": ["Some of these results are doubtful; see the notes after them."], "sort": "a reaction in which its Mo–F bond parts", "bader_charge_of_the_gas's_atoms_at_its_end_e": -3.02, "reaction_energy_eV": {"r²SCAN+rVV10": -6.16, "rev-vdW-DF2": -5.26, "optB88-vdW": -5.4, "spread": "0.90 eV (15%)"}, "vibrations": "calculated", "notes_on_the_results": {"doubts": ["No barrier was found on the path to its product, so its rate is an upper limit.", "Its reaction energy is that of a lower form of the product, to which no way was calculated."]}}, "other_reactions": [{"equation": "MoF₆ → MoF₄* + F* + F*, in which further bonds part too", "doubts": ["Some of these results are doubtful; see the notes after them."], "r²SCAN+rVV10": {"reaction_energy_eV": -6.08}, "notes_on_the_results": {"doubts": ["Bonds other than its own changed too, and the energies include that.", "Its reaction energy is that of a lower form of the product, to which no way was calculated."]}}]}}, "co_reactant_on_the_clean_surface": {"Mo(110)": {"cell": "1.12 nm², 64 atoms before the gas, 3×3 k-points and 510 eV", "whole_molecule": {"held_by": "2 bonds between its H and the face's Mo", "shortest_distances_Å": {"its H to the face's Mo": 1.88}, "its_most_stretched_bond": "H–H, by 17%", "bader_charge_of_the_bound_molecule_e": -0.17, "binding_energy_eV": {"r²SCAN+rVV10": -0.5, "rev-vdW-DF2": -0.4, "optB88-vdW": -0.35, "spread": "0.15 eV (30%)"}, "vibrations": "calculated", "desorption": {"log10_prefactor_per_second_at_400_C": 14.4, "log10_rate_constant_per_second": {"r²SCAN+rVV10": [10.2, 11.2, 11.7], "rev-vdW-DF2": [11.1, 11.9, 12.3], "optB88-vdW": [11.6, 12.3, 12.6], "spread": [1.4, 1.1, 0.9]}}}, "fastest_reaction_by_r²SCAN+rVV10_at_400_C": {"equation": "H₂ → H* + H*", "doubts": ["Some of these results are doubtful; see the notes after them."], "sort": "scission of its H–H bond", "lengths_at_its_top_Å": {"H–H, parting": 1.06}, "bader_charge_of_the_gas's_atoms_at_its_end_e": -0.98, "barrier_eV": {"r²SCAN+rVV10": 0.05, "rev-vdW-DF2": 0.07, "optB88-vdW": 0.08, "spread": "0.03 eV"}, "top_eV": {"r²SCAN+rVV10": -0.45, "rev-vdW-DF2": -0.34, "optB88-vdW": -0.27, "spread": "0.18 eV (40%)"}, "reaction_energy_eV": {"r²SCAN+rVV10": -1.62, "rev-vdW-DF2": -1.41, "optB88-vdW": -1.33, "spread": "0.29 eV (18%)"}, "vibrations": "calculated", "log10_prefactor_per_second_at_400_C": 13.0, "notes_on_the_results": {"doubts": ["By r²SCAN+rVV10 at 400 °C its H could return within a second, so its rate holds only if that H is carried off."]}}, "log10_rate_of_the_fastest_reaction_per_site_per_second": {"r²SCAN+rVV10": [6.2, 6.2, 6.1], "rev-vdW-DF2": [6.2, 6.1, 6.0], "optB88-vdW": [6.2, 6.0, 5.9], "spread": [0.0, 0.2, 0.2]}}}, "co_reactant_on_what_the_precursor_leaves_at_250_C": {"Ta₂O₅": {"the_fragment": "It's the product of O–H* + MoF₆ → O–MoF₅* + HF. The fragment is taken as given. By r²SCAN+rVV10 at 250 °C and 10 Pa it forms at 10^2.7 s⁻¹ for each site. That first reaction has doubts of its own. An atom that is called the face's may be the fragment's.", "cell": "1.27 nm², 107 atoms before the gas, 1×1 k-points and 570 eV", "whole_molecule": {"held_by": "no bond or hydrogen bond, going by distances", "shortest_distances_Å": {"its H to the face's H": 2.01}, "bader_charge_of_the_bound_molecule_e": 0.01, "binding_energy_eV": {"r²SCAN+rVV10": -0.08, "rev-vdW-DF2": -0.08, "optB88-vdW": -0.1, "HSE06-D3(BJ)": -0.11, "ωB97M-V": -0.09, "spread": "0.03 eV"}, "vibrations": "calculated", "desorption": {"log10_prefactor_per_second_at_400_C": 12.6, "log10_rate_constant_per_second": {"r²SCAN+rVV10": [12.9, 12.9, 12.8], "rev-vdW-DF2": [12.9, 12.8, 12.8], "optB88-vdW": [12.8, 12.8, 12.7], "HSE06-D3(BJ)": [12.7, 12.7, 12.7], "ωB97M-V": [12.9, 12.8, 12.8], "spread": [0.2, 0.2, 0.1]}}}, "fastest_reaction_by_r²SCAN+rVV10_at_400_C": {"equation": "MoF₅* + H₂ → MoHF₄* + HF", "doubts": ["Some of these results are doubtful; see the notes after them."], "sort": "transfer of its hydrogen to the fragment's F", "lengths_at_its_top_Å": {"H–H, parting": 1.0, "H–F, forming": 1.14, "Mo–H, forming": 1.84}, "barrier_eV": {"r²SCAN+rVV10": 1.39, "rev-vdW-DF2": 1.45, "optB88-vdW": 1.5, "HSE06-D3(BJ)": 1.46, "ωB97M-V": 1.49, "spread": "0.11 eV (8%)"}, "top_eV": {"r²SCAN+rVV10": 1.31, "rev-vdW-DF2": 1.36, "optB88-vdW": 1.41, "HSE06-D3(BJ)": 1.36, "ωB97M-V": 1.4, "spread": "0.10 eV (8%)"}, "desorption_barrier_of_the_by_product_eV": "The products lie under 0.1 eV higher apart than where the path ended, which may be a strained state.", "vibrations": "calculated", "log10_prefactor_per_second_at_400_C": 9.7, "notes_on_the_results": {"doubts": ["Another proposed path, which might be lower, came to nothing in DFT."]}}, "log10_rate_of_the_fastest_reaction_per_site_per_second": {"r²SCAN+rVV10": [-10.1, -7.2, -5.3], "rev-vdW-DF2": [-10.6, -7.6, -5.6], "optB88-vdW": [-11.0, -7.9, -5.9], "HSE06-D3(BJ)": [-10.5, -7.5, -5.6], "ωB97M-V": [-10.9, -7.8, -5.9], "spread": [0.9, 0.7, 0.6]}}}, "run_times": {"about": "Measured hours of all the calculations that this pair draws on, most of which other records share. A card is a GPU.", "programs": ["dft", "dft", "PET-MAD-S 1.6.0", "simple-dftd3 1.7"], "r²SCAN+rVV10": {"core_hours": 1054.9}, "rev-vdW-DF2": {"core_hours": 45.51}, "optB88-vdW": {"core_hours": 61.45}, "HSE06-D3(BJ)": {"core_hours": 3.34, "card_hours": 0.1}, "ωB97M-V": {"core_hours": 0.64, "card_hours": 0.23}, "searches, and other runs": {"core_hours": 147.33, "card_hours": 0.13}}}